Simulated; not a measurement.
{"formula": "In4Sn3", "space_group": "R-3m", "property": "plasma frequency and Fermi velocity", "method": {"name": "r²SCAN", "program": "The DFT code and BoltzTraP2 26.3.1", "known_error": "In our tests on 28 metals, its plasma frequencies missed the measured ones by 13% in the median and were mostly too high, most of all in the magnets Fe and FeSn, at 1.7 and 2.6 times the measured."}, "notes": ["BoltzTraP2 interpolated the bands from 2312 irreducible k-points. The sums over the Fermi surface are at 300 K, without spin–orbit coupling. The plasma frequency is Drude's, unscreened. All electrons are taken to have one mean free path λ, which isn't calculated. Correlations that make electrons heavier are left out.", "The remaining notes are on the crystal's structure and ground state.", "r²SCAN puts grey tin, the reference for Sn, about 0.1 eV per atom too far below white tin, the metal (against the real difference in Mehl et al., arXiv:2010.07168). So a metal's formation energy can be about 0.1 eV too high for each Sn atom, as our fit to measured intermetallics also finds, with a wide scatter. That changes its energy above the hull only where elemental Sn is a competing phase."], "values": {"plasma_frequency_eV": 7.18, "rms_fermi_velocity_1e5_m_per_s": 10.2, "resistivity_times_mean_free_path_1e-16_ohm_m2": 10.4, "lowest_plasma_frequency_eV": 6.89, "highest_plasma_frequency_eV": 7.32, "resistivity_times_mean_free_path_along_best_axis_1e-16_ohm_m2": 9.95, "resistivity_times_mean_free_path_along_worst_axis_1e-16_ohm_m2": 11.3}, "structure": {"cell": {"a": 4.4, "c": 35.851}, "sites": [["In", "6c", 0, 0, 0.2888], ["In", "6c", 0, 0, 0.4283], ["Sn", "3a", 0, 0, 0], ["Sn", "6c", 0, 0, 0.1452]], "relaxed_in": "r²SCAN", "starting_structure": "a calculated one from the Alexandria database"}, "ground_state": {"method": "r²SCAN", "program": "dft", "energy_above_hull_meV_per_atom": 85, "magnetic_order": "none"}, "notes_on_the_results": {"notes": ["The plasma frequency is 7.32 eV in the ab plane and 6.89 along c, with a root mean square of 7.18. On their own k-mesh, these sums have 0.54 states per eV and atom at the Fermi level.", "The resistivity times λ is 9.95 × 10⁻¹⁶ Ω m² in the ab plane and 11.3 along c, with a harmonic mean of 10.4."]}, "run_times": {"this_property": ["r²SCAN single point with band energies (7 atoms, 338 k-points, bands at 49 k-points): 11 s on 4 vCPUs (Intel Xeon).", "r²SCAN single point with band energies, 8 runs (7 atoms, 338 k-points): from 9 s (bands at 132 k-points) to 60 s (bands at 2,312 k-points) on 16 vCPUs, summing to 3.2 min.", "BoltzTraP2, band interpolation and Boltzmann transport, 5 runs (7 atoms, 8 bands): from 14 s (49 irreducible k-points) to 43 s (2,312 irreducible k-points) on 4 vCPUs (AMD EPYC), summing to 1.7 min.", "Together these used 58 vCPU-minutes."]}}